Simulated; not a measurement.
{"formula": "CsAuTe", "space_group": "Pmma", "property": "surface energy and band edges", "of": {"face": "(0 0 1)", "termination": "CsTe, with 2 Au at 2.11 Å beneath it as cut"}, "method": {"name": "r²SCAN+rVV10 on a slab, with HSE06 for the band edges that are marked so", "program": "dft", "known_error": "In our tests on ten faces, ionisation energies were on average 0.4 eV off in HSE06 and 0.8 in r²SCAN, and up to 1.1 and 1.7 too low (MgO), and seven faces' affinities 0.3 and 0.4 eV off on average, and up to 0.9 and 1.2; the surface energy is untested."}, "notes": ["The cut breaks 12.4 Cs–Te (4.03 Å) bonds per nm², besides 6.2 Cs–Cs (4.31 Å) contacts, for the two new faces together.", "The slab is bare and stoichiometric. A learned potential (PET-OMat) chose its cut and starting positions, from which r²SCAN+rVV10 relaxed it, with its middle held. A reconstruction may have been missed.", "The remaining notes are on the crystal's structure and ground state.", "The gap in r²SCAN+rVV10 is typically 20 to 30% too narrow, by our tests.", "With spin–orbit coupling a gap in r²SCAN+rVV10 is usually too narrow, so it needn't be nearer the real one than the gap without."], "caution": "The crystal's structure or ground state is in some doubt; see the notes after the results.", "values": {"surface_energy_J_per_m2": 0.18, "ionisation_energy_eV": 3.68, "electron_affinity_eV": 2.28, "ionisation_energy_hse06_eV": 3.98, "electron_affinity_hse06_eV": 2.21, "gap_at_face_eV": 1.39, "tensile_surface_stress_averaged_over_directions_N_per_m": 0.1, "outer_atoms_move_out_from_slab_middle_A": {"Te": 0.02, "Cs": 0.02}}, "structure": {"cell": {"a": 6.049, "b": 5.32, "c": 7.251}, "sites": [["Cs", "2e", 0.25, 0, 0.2883], ["Au", "2b", 0, 0.5, 0], ["Te", "2f", 0.25, 0.5, 0.7054]], "relaxed_in": "r²SCAN+rVV10", "starting_structure": "a calculated one from the Materials Project", "slab": {"atoms": 18, "thickness_A": 21.8, "surface_cell": {"a": 5.32, "b": 6.05, "gamma": 90.0}}}, "ground_state": {"method": "r²SCAN+rVV10", "program": "dft", "energy_above_hull_meV_per_atom": 0, "magnetic_order": "none"}, "notes_on_the_results": {"notes": ["The values leave out spin–orbit coupling, which takes the crystal's gap from 1.39 to 1.26 eV, and can move both band edges.", "The remaining notes are on the crystal's structure and ground state.", "The crystal's relaxation moved far from the starting structure.", "Learned potentials relaxed some other structures of this formula and put them higher, and DFT didn't calculate them, so one may still be lower."]}, "run_times": {"this_property": ["The learned potential PET-OMat, first guess at the structure, which DFT may not use (6 atoms): 9 s on 4 vCPUs (AMD EPYC).", "The learned potential PET-OMat, screening and relaxations of candidate slabs, 3 runs (at most 128 atoms): from 56 s (1 face) to 3.8 min (12 faces) on 16 vCPUs (AMD EPYC), summing to 5.7 min.", "r²SCAN+rVV10 relaxation in a fixed cell, 6 runs (cell with vacuum): from 9 s (18 atoms, 12 k-points, 2 steps) to 32 s (42 atoms, 6 k-points, 4 steps) on 16 vCPUs, summing to 1.9 min.", "r²SCAN+rVV10 single point, 8 runs: from 6 s (6 atoms, 4×4×4 k-mesh) to 19 s (30 atoms, 2 k-points, cell with vacuum) on 4 vCPUs (AMD EPYC), summing to 90 s.", "r²SCAN+rVV10 single point, 4 runs (cell with vacuum): from 22 s (30 atoms, 8 k-points) to 30 s (42 atoms, 8 k-points) on 16 vCPUs, summing to 1.7 min.", "r²SCAN+rVV10 single point with band energies, 3 runs (cell with vacuum): from 41 s (36 atoms, 12 k-points, bands at 16 k-points) to 78 s (42 atoms, 8 k-points, bands at 14 k-points) on 16 vCPUs, summing to 3.0 min.", "r²SCAN+rVV10 single point with band energies, 2 runs (6 atoms, bands at 1 k-point): 6 s (36 k-points) and 7 s (90 k-points) on 4 vCPUs (AMD EPYC).", "HSE06 single point with band energies (6 atoms, 90 k-points, bands at 1 k-point): 24 s on 16 vCPUs (Intel Xeon).", "HSE06 single point, 3 runs (cell with vacuum): from 20 s (12 atoms, 6 k-points) to 64 s (30 atoms, 2 k-points) on 16 vCPUs, summing to 1.9 min.", "Together these used 4.0 vCPU-hours.", "These runs were for 3 cuts of its faces together."]}}